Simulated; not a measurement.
{"formula": "CsHgCrBr6", "space_group": "P312", "property": "refractive index and optical absorption", "method": {"name": "r²SCAN+U+rVV10 by independent particles, moved to HSE06's gap, without excitons, local fields, phonons or spin–orbit coupling", "program": "dft", "known_error": "We have no test on magnets, and in our tests on 54 other crystals with direct gaps over 1.2 eV, it missed the refractive index measured below the gap by 3% on average."}, "notes": ["In a magnet one shift for all transitions is crude, and those within an ion's own shell, which colour many such crystals, are missing. If p, d or f levels of Hg form a band edge, spin–orbit coupling mixes them, which can brighten a weak or forbidden transition, though not one that parity forbids.", "Spin–orbit coupling, which is left out, narrows the band gap by an estimated 0.10 eV, and may move the onsets by as much.", "The onsets share the error of HSE06's gap. In our tests on 44 magnetic insulators of 3d metals, HSE06 missed the measured gap, mostly an edge of absorption, by 0.7 eV on average, and was usually too wide.", "The remaining notes are on the crystal's structure and ground state.", "In our tests on five chlorides and bromides, the gap in r²SCAN with a U was up to 1.5 eV too narrow.", "r²SCAN+U+rVV10 can choose the wrong magnetic order, or give one to a crystal that really has none."], "caution": "Some of these results are doubtful; see the notes after them.", "structure": {"cell": {"a": 6.891, "c": 8.036}, "sites": [["Cs", "1a", 0, 0, 0], ["Hg", "1d", "1/3", "2/3", 0.5], ["Cr", "1f", "2/3", "1/3", 0.5], ["Br", "6l", 0.3782, 0.0314, 0.3144]], "relaxed_in": "r²SCAN+U+rVV10 (U = 1 eV on Cr)", "starting_structure": "a calculated one from the Alexandria database"}, "values": {"refractive_index_at_long_wavelengths": 1.9, "electronic_permittivity": 3.62, "refractive_index_at_589_nm": 1.99, "refractive_index_at_589_nm_by_polarisation": {"across c": 2.01, "along c": 1.94}, "birefringence_at_long_wavelengths": 0.055, "birefringence_at_589_nm": 0.073, "abbe_number": 13, "onset_of_direct_absorption_at_1_per_μm_eV": 3.09, "onset_above_band_gap_eV": 0.06, "onset_of_direct_absorption_at_10_per_μm_eV": 3.51, "direct_absorption_at_589_nm_per_μm": 0, "efficiency_of_an_ideal_solar_cell_0.5_μm_thick_by_direct_absorption_percent": 2.9}, "ground_state": {"method": "r²SCAN+U+rVV10", "program": "dft", "energy_above_hull_meV_per_atom": 76, "magnetic_order": "antiferromagnetic"}, "notes_on_the_results": {"notes": ["Every transition is moved up by 0.89 eV, which makes the least direct gap 3.07 eV, as in HSE06. The band gap in HSE06 is 3.03 eV, and without phonons nothing is absorbed between the two.", "The transition across r²SCAN+U+rVV10's least direct gap is forbidden or nearly so: its Kane energy 2|p|²/m is under 0.01 eV. The first transition at that point whose mean Kane energy is 1 eV or more lies 1.79 eV higher.", "The polarisations' onsets lie close together: their spread, from where one reaches 1 per μm to where all do, is 0.01 eV.", "Up to 10 eV, the mean ε₂, smoothed by 0.1 eV, has peaks of 3.1 at 4.4 eV, 5.1 at 5.2 eV and 2.3 at 6.9 eV.", "Sunlight (AM1.5G) offers 1.7 mA/cm² above the band gap of 3.03 eV, of which a film 500 nm thick on a mirror, with no reflection at its front, absorbs 1.1. With only the radiative loss of a perfect absorber with that gap, a film's efficiency would be 2.9%.", "The order of its spins splits polarisations that the given structure makes alike, so the spread of the onsets is unsure, and the birefringence may owe something to that order."]}, "run_times": {"this_property": ["HSE06 single point with band energies (18 atoms, 12 k-points, bands at 5 k-points, spin-polarised): 94 s on 32 vCPUs (Intel Xeon).", "r²SCAN+U+rVV10 single point with independent-particle optics (18 atoms, 96 k-points, 207 bands, k·p interpolation between the k-points, spin-polarised): 3.0 min on 16 vCPUs (Intel Xeon).", "r²SCAN+U+rVV10 single point with independent-particle optics (18 atoms, 96 k-points, 1 k-point for the optics, 48 empty bands, spin-polarised): 2.6 min on 16 vCPUs (Intel Xeon).", "Together these used 2.4 vCPU-hours."]}}